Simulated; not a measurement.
{"formula": "Cu2F5", "space_group": "P-1", "property": "relaxed structure and formation energy", "method": {"name": "r²SCAN", "program": "dft", "known_error": "On oxides and halides in our tests, it missed measured formation enthalpies by 0.07 eV per atom and volumes by 1% on average. Its competing phases and elements may have used any of our builds. Put on one zero, their energies agreed within 0.13 meV per atom in nine of ten, but about one magnetic run in fifty ended in another state."}, "notes": ["DFT took every step of the relaxation. No distortion of lower symmetry was looked for, except any that an order of spins or orbitals brings, so the crystal may be unstable against one.", "The hull is built from a list of measured and predicted phases of these elements, in the same method. Most of those were relaxed by a learned potential and then loosely by DFT, which in a few left the potential's cell as it was.", "In our tests the cohesive energies of 22 transition metals missed by 0.4 eV per atom on average, and a compound carries its elements' errors in proportion.", "A label such as Cu1 counts that element's sites, in the structure's order.", "The formation energy is relative to fcc Cu and F₂ molecules.", "Our list of phases has no other structure of this formula, so none was compared.", "Its gap is called direct or indirect in the zone of the magnetic cell, which is twice as large as the crystal's primitive cell and folds its bands.", "r²SCAN can choose the wrong magnetic order, or give one to a crystal that really has none."], "caution": "Some of these results are doubtful; see the notes after them.", "structure": {"cell": {"a": 5.121, "b": 6.969, "c": 9.846, "alpha": 88.65, "beta": 89.16, "gamma": 69.22}, "sites": [["Cu", "1a", 0, 0, 0], ["Cu", "1b", 0, 0, 0.5], ["Cu", "1e", 0.5, 0.5, 0], ["Cu", "1h", 0.5, 0.5, 0.5], ["Cu", "2i", 0.1146, 0.3217, 0.2578], ["Cu", "2i", 0.3682, 0.1756, 0.7482], ["F", "2i", 0.0659, 0.1184, 0.6487], ["F", "2i", -0.0254, 0.1643, 0.1487], ["F", "2i", 0.0976, 0.743, 0.5927], ["F", "2i", 0.2041, 0.4521, 0.7965], ["F", "2i", 0.2669, 0.0904, 0.9149], ["F", "2i", 0.2505, 0.477, 0.3697], ["F", "2i", 0.2994, 0.7621, 0.0795], ["F", "2i", 0.3138, 0.3759, 0.1088], ["F", "2i", 0.4962, 0.2596, 0.5857], ["F", "2i", 0.4137, 0.0886, 0.3058]], "relaxed_in": "r²SCAN", "before_relaxation": {"source": "a guess, made by putting other elements into another crystal's structure, and relaxing or resizing it with learned potentials", "space_group": "P-1", "cell": {"a": 5, "b": 6.924, "c": 10.271, "alpha": 87.92, "beta": 89.8, "gamma": 69.78}, "sites": [["Cu", "1a", 0, 0, 0], ["Cu", "1b", 0, 0, 0.5], ["Cu", "1e", 0.5, 0.5, 0], ["Cu", "1h", 0.5, 0.5, 0.5], ["Cu", "2i", 0.1496, 0.3044, 0.2565], ["Cu", "2i", 0.3343, 0.1921, 0.7485], ["F", "2i", 0.0103, 0.1279, 0.6446], ["F", "2i", 0.0198, 0.1562, 0.138], ["F", "2i", 0.0892, 0.7594, 0.5932], ["F", "2i", 0.1512, 0.4574, 0.7978], ["F", "2i", 0.2582, 0.0948, 0.9086], ["F", "2i", 0.2817, 0.4639, 0.3679], ["F", "2i", 0.3232, 0.7296, 0.0865], ["F", "2i", 0.3959, 0.3505, 0.1197], ["F", "2i", 0.4291, 0.2884, 0.5894], ["F", "2i", 0.4495, 0.0644, 0.3042]]}}, "values": {"formation_energy_eV_per_atom": -1.718, "energy_above_hull_meV_per_atom": 17, "cohesive_energy_eV_per_atom": 3.46, "band_gap_eV": 0.18, "gap_is_direct": true, "least_direct_gap_eV": 0.18, "density_g_per_cm3": 4.49, "volume_Å3_per_atom": 11.73, "magnetic_order": "antiferromagnetic", "kind_of_order_is_decided_in_this_method": true, "net_moment_μB_per_formula_unit": 0.0, "dimensions_of_bonding": 3, "is_polar": false, "nearest_neighbours_Å": {"Cu–F": 1.79}, "neighbours": {"Cu1 and Cu5": "6 F at 1.85 to 1.97 Å [CuF₆ octahedron, angles 86 to 94°]", "Cu2": "4 F (2 at 1.79 and 2 at 1.90 Å) [CuF₄ square]", "Cu3": "6 F (2 at 1.82, 2 at 1.93 and 2 at 2.63 Å) [CuF₄ square; 2 more F at 3.07 Å]", "Cu4": "6 F (2 at 1.86, 2 at 1.87 and 2 at 2.34 Å) [CuF₆ octahedron, uneven bonds, angles 79 to 101°]", "Cu6": "6 F (5 at 1.86 to 2.00 and 1 at 2.57 Å)", "F1, F2, F5, F6, F8, F9 and F10": "2 Cu at 1.79 to 2.00 Å (139 to 161° apart)", "F3": "3 Cu (1 at 1.90, 1 at 1.95 and 1 at 2.34 Å, the nearest two 125° apart)", "F4 and F7": "3 Cu (2 at 1.88 to 1.97 and 1 at 2.57 to 2.63 Å, the nearest two 129 to 136° apart)"}, "shortest_distances_of_other_pairs_Å": {"Cu–Cu": 3.42}, "lowest_mixture_of_other_formulas": [{"formula": "CuF3", "space_group": "R-3c", "share_of_atoms": 0.571, "formation_energy_eV_per_atom": -1.662, "structure_is_from": "our own calculations"}, {"formula": "CuF2", "space_group": "P2_1/c", "share_of_atoms": 0.429, "formation_energy_eV_per_atom": -1.833, "structure_is_from": "the Materials Project"}], "energy_above_that_mixture_meV_per_atom": 17, "lower_form_from_a_second_start": {"space_group": "P-1", "cell": {"a": 3.716, "b": 5.06, "c": 9.36, "alpha": 90.89, "beta": 90.31, "gamma": 74.5}, "sites": [["Cu", "1d", 0.5, 0, 0], ["Cu", "1f", 0.5, 0, 0.5], ["Cu", "2i", 0.2788, 0.5752, 0.7445], ["F", "2i", 0.1672, 0.8825, 0.619], ["F", "2i", 0.1865, 0.8171, 0.9073], ["F", "2i", 0.2283, 0.4046, 0.2527], ["F", "2i", 0.3522, 0.3414, 0.584], ["F", "2i", 0.3931, 0.266, 0.8626]]}}, "notes_on_the_results": {"notes": ["The crystal's relaxation moved far from the starting structure.", "Through its 4 to 6 F, each Cu shares edges with 0 to 2 Cu, and corners with 6 to 8 Cu (Cu–F–Cu 112 to 161°).", "Started from a learned potential's guess instead, DFT relaxes the crystal into another form, with space group P-1 and 12.11 Å³ per atom, which is 14 meV per atom lower, and which the energy above the hull doesn't count. That form is antiferromagnetic, with moments of up to 1.09 μB within atomic spheres.", "Neighbours in that form: Cu1 and Cu2 have 6 F (4 at 1.83 to 1.88 and 2 at 2.62 to 2.64 Å) [CuF₄ square; 2 more F at 3.09 to 3.10 Å]. Cu3 has 6 F at 1.86 to 1.92 Å [CuF₆ octahedron, angles 87 to 94°]. F1 and F2 have 3 Cu (2 at 1.87 to 1.92 and 1 at 2.62 to 2.64 Å, the nearest two 128 to 130° apart). F3, F4 and F5 have 2 Cu at 1.83 to 1.88 Å (152 to 174° apart). The shortest Cu–Cu distance is 3.41 Å.", "The other values and the later notes are of the crystal, and not of that form.", "Without a U, the gap in r²SCAN of a compound with moments on an open d shell can be several times too narrow."]}, "run_times": {"relaxation_and_ground_state": ["The learned potential PET-MAD, first guess at the structure, which DFT may not use (28 atoms): 14 s on 4 vCPUs (AMD EPYC).", "r²SCAN single point, 2 runs (32 k-points, spin-polarised): 49 s (28 atoms) and 2.6 min (56 atoms, light settings) on 16 vCPUs (AMD EPYC).", "r²SCAN relaxation, 14 runs (spin-polarised): from 31 s (28 atoms, 64 k-points, 3 steps) to 3.0 min (56 atoms, 36 k-points, 11 steps) on 16 vCPUs (AMD EPYC), summing to 20 min.", "r²SCAN single point, 170 runs: from 10 s (28 atoms, 64 k-points, light settings) to 1.8 min (28 atoms, 64 k-points, spin-polarised, light settings) on 16 vCPUs (AMD EPYC), summing to 91 min.", "r²SCAN single point with band energies, 2 runs (56 atoms, 60 k-points, spin-polarised): 1.7 min (bands at 60 k-points) and 2.9 min (bands at 130 k-points) on 16 vCPUs (AMD EPYC).", "Together these used 32 vCPU-hours."]}}